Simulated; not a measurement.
{"material": "LuPd", "space_group": "Pm-3m (221)", "method": "Plane-wave PAW DFT in our DFT code, on a perfect, fully ordered crystal, which may really be disordered, or stable only at another pressure or temperature. The main method, r²SCAN, relaxed it at 0 K within its space group, and searched its primitive cell for a lower electronic or magnetic state. Its Fermi surface is in r²SCAN, PBEsol, LAK (the meta-GGA of Lebeda, Aschebrock and Kümmel), HSE06 and r²SCAN with spin–orbit coupling, all from that structure and any moments, with no further search. Spin–orbit coupling is left out unless it's named. The interpolated bands were cut into sheets at a row of energies, for a thermal mean at 295 K, and Chambers's formula was summed over the electrons' semiclassical orbits on them, without magnetic breakdown. Except in any section on phonons, the scattering isn't calculated. Every state is assumed to have either the same mean free path λ or the same relaxation time, whose size then cancels from the weak-field Hall coefficient.", "definitions": "The Hall tensor R is that of E = (R B) × J, and is negative for electrons. Its mean is a third of its trace. The Hall density is 1/|eR|, from that mean, and counts the carriers only for a single round pocket. ρλ is the resistivity times an equal path, and its mean is that of the mean conductivity. The Hall mobility is the size of the mean R over the mean resistivity, so in an anisotropic metal it mixes directions. It's left out where the anisotropy is extreme, or puts it above the mobility for every choice of axes. The ballistic conductance is per area of the named plane. x lies along a, y in the plane of a and b, and z at right angles to both.", "tests": "Our tests, as shares of a Hall tensor's largest component (or of 0.5e-10 m³/C, if that is more), for assumed scattering: in the main method, finer meshes and sheets moved about 4,000 metals' tensors at 0 K by a median 0.3%, about one in 100 by over 10%, and the worst by 56%. Our own sum over the triangles stands in for the orbits where the usual sheets failed, where ρλ differs over tenfold between directions, or where the tensors at 0 and 295 K lie very far apart. In PBEsol, VASP with BoltzTraP2 repeated 131 cells of up to 8 atoms within a median 2.5% for equal paths and 5% for equal times, though a tenth were over about 20% off, and the worst 73%. The finer settings moved the mean transverse magnetoresistance at 100 T nm by a median 0.3% of itself and up to 20%, where it's over 0.001%. HSE06's k-mesh is twice as coarse as the others', and neither it nor the phonons' meshes were tested.", "lab_check": "Our Hall coefficients missed their lab check, which was fixed beforehand for equal paths. In 15 nonmagnetic compounds at room temperature, two of them silicides and none an aluminide, the main method's differed from the measured ones by a median 59%, with one sign wrong, and 5 of 14 elements' signs were wrong too. For equal times the compounds' differed by 57%, with no sign wrong. With the phonons' own scattering they differed by 39%, with no sign wrong, in the 14 that gave a value. Most of the measurements are of films or were read off figures, and three doubtful ones were left out. Other studies of three of our worst misses, which we looked for only afterwards, differ from those used by up to tenfold and lie nearer to ours, so these figures may overstate our errors up to twofold.", "series": ["The Lu–Pd system: Hall coefficients", "Crystals in Pm-3m with 1 Pd and 1 X in the primitive cell: Hall coefficients", "Crystals in Pm-3m with 1 Lu and 1 X in the primitive cell: Hall coefficients"], "with_the_phonons'_scattering": {"method": "The linearised Boltzmann equation was solved at 295 K, at each functional's own 0 K lattice and without spin–orbit coupling, with harmonic phonons and their couplings from density-functional perturbation theory. It leaves out thermal expansion, anharmonicity, defects and all other scattering. The mean free path is ρλ over the resistivity, averaged over three axes.", "doubts": ["Some of these results are doubtful; see the notes after them."], "by_method": {"r²SCAN": {"Hall_coefficient_1e-10_m3_C": -0.662, "resistivity_uohm_cm": 7.77, "mean_free_path_nm": 10.8, "Hall_mobility_cm2_V_s": 8.5, "cell_lengths_A": [3.416, 3.416, 3.416]}, "PBEsol": {"Hall_coefficient_1e-10_m3_C": -0.814, "resistivity_uohm_cm": 7.92, "mean_free_path_nm": 10.5, "Hall_mobility_cm2_V_s": 10.0, "cell_lengths_A": [3.39, 3.39, 3.39]}, "RPBE": {"Hall_coefficient_1e-10_m3_C": -0.795, "resistivity_uohm_cm": 7.83, "mean_free_path_nm": 11.1, "Hall_mobility_cm2_V_s": 10.0, "cell_lengths_A": [3.484, 3.484, 3.484]}}, "the_resistivity's_lab_check": "This method missed its lab check. At room temperature the main method differed from the measured phonon-limited resistivities of 10 compounds by a factor of 1.6 on average (7 too low). Studies of one compound can differ by 70%. It differed from 16 less certain values, most of which include defects' resistance, by a factor of 1.9 on average (15 too low).", "notes_on_the_results": {"doubts": ["In PBEsol the program warned that its phonons hadn't converged with their meshes."]}}, "Hall_coefficient_at_295_K_for_assumed_scattering_1e-10_m3_C": {"r²SCAN": {"equal_mean_free_paths": -0.739, "equal_relaxation_times": -0.693}, "PBEsol": {"equal_mean_free_paths": -0.791, "equal_relaxation_times": -0.787}, "LAK": {"equal_mean_free_paths": -0.679, "equal_relaxation_times": -0.623}, "HSE06": {"equal_mean_free_paths": -0.74, "equal_relaxation_times": -0.702}, "r²SCAN with spin–orbit coupling": {"equal_mean_free_paths": -0.654, "equal_relaxation_times": -0.666}}, "its_mean_for_equal_paths": {"sign": "All 5 methods with a value have it negative, though they share that assumption.", "range_across_methods_1e-10_m3_C": 0.137, "as_percent_of_their_mean_size": 19.0}, "from_that_mean": {"r²SCAN": {"sign": "as of electrons", "Hall_density_1e22_per_cm3": 8.45, "Hall_density_per_atom": 1.68, "Hall_mobility_for_each_nm_of_path_cm2_V_s": 0.878}, "PBEsol": {"sign": "as of electrons", "Hall_density_1e22_per_cm3": 7.89, "Hall_density_per_atom": 1.57, "Hall_mobility_for_each_nm_of_path_cm2_V_s": 0.939}, "LAK": {"sign": "as of electrons", "Hall_density_1e22_per_cm3": 9.19, "Hall_density_per_atom": 1.83, "Hall_mobility_for_each_nm_of_path_cm2_V_s": 0.809}, "HSE06": {"sign": "as of electrons", "Hall_density_1e22_per_cm3": 8.43, "Hall_density_per_atom": 1.68, "Hall_mobility_for_each_nm_of_path_cm2_V_s": 0.881}, "r²SCAN with spin–orbit coupling": {"sign": "as of electrons", "Hall_density_1e22_per_cm3": 9.55, "Hall_density_per_atom": 1.9, "Hall_mobility_for_each_nm_of_path_cm2_V_s": 0.768}}, "by_band_in_r²SCAN_for_equal_paths": {"about": "The bands near the Fermi level, upwards in energy, but for those with next to no part. Two that a screw axis sticks together on a face of the zone count as one.", "bands": [{"percent_of_the_conductivity": 84.6, "part_of_the_mean_Hall_coefficient_1e-10_m3_C": -0.276}, {"percent_of_the_conductivity": 15.4, "part_of_the_mean_Hall_coefficient_1e-10_m3_C": -0.462}]}, "magnetoresistance": {"about": "The rise of the resistivity in a field, in % and to no finer than 0.001, for equal paths. It depends only on the field times the path. A mean is over fields and currents along x, y and z. These values have no lab check.", "transverse_mean": {"r²SCAN": {"100 T nm": 0.54, "1000 T nm": 14.0}, "PBEsol": {"100 T nm": 0.53, "1000 T nm": 14.0}, "LAK": {"100 T nm": 0.51, "1000 T nm": 15.0}, "HSE06": {"100 T nm": 0.52, "1000 T nm": 14.0}, "r²SCAN with spin–orbit coupling": {"100 T nm": 0.36, "1000 T nm": 14.0}}, "longitudinal_mean": {"r²SCAN": {"100 T nm": 0.44, "1000 T nm": 9.5}, "PBEsol": {"100 T nm": 0.44, "1000 T nm": 9.5}, "LAK": {"100 T nm": 0.39, "1000 T nm": 9.3}, "HSE06": {"100 T nm": 0.43, "1000 T nm": 9.6}, "r²SCAN with spin–orbit coupling": {"100 T nm": 0.22, "1000 T nm": 8.2}}}, "Fermi_surface": {"r²SCAN": {"rho_lambda_1e-16_ohm_m2": 8.42, "mean_speed_1e5_m_s": 8.76, "ballistic_conductance_1e15_S_m2": {"(001)": 0.796, "(110)": 0.898, "(111)": 0.94}}, "PBEsol": {"rho_lambda_1e-16_ohm_m2": 8.42, "mean_speed_1e5_m_s": 8.19, "ballistic_conductance_1e15_S_m2": {"(001)": 0.796, "(110)": 0.897, "(111)": 0.938}}, "LAK": {"rho_lambda_1e-16_ohm_m2": 8.4, "mean_speed_1e5_m_s": 8.95, "ballistic_conductance_1e15_S_m2": {"(001)": 0.794, "(110)": 0.901, "(111)": 0.944}}, "HSE06": {"rho_lambda_1e-16_ohm_m2": 8.4, "mean_speed_1e5_m_s": 9.98, "ballistic_conductance_1e15_S_m2": {"(001)": 0.797, "(110)": 0.901, "(111)": 0.942}}, "r²SCAN with spin–orbit coupling": {"rho_lambda_1e-16_ohm_m2": 8.51, "mean_speed_1e5_m_s": 8.6, "ballistic_conductance_1e15_S_m2": {"(001)": 0.784, "(110)": 0.888, "(111)": 0.932}}}, "at_0_K": {"Hall_coefficient_1e-10_m3_C": {"r²SCAN": {"equal_mean_free_paths": -0.739, "equal_relaxation_times": -0.685}}, "largest_change_of_a_component_with_finer_meshes_and_sheets_in_r²SCAN": {"equal_mean_free_paths": {"1e-10_m3_C": 0.001, "percent_of_the_largest_component": 0.1}, "equal_relaxation_times": {"1e-10_m3_C": 0.001, "percent_of_the_largest_component": 0.1}}}, "copper_calculated_likewise": {"Hall_coefficient_at_295_K_1e-10_m3_C": {"with_the_phonons'_scattering": {"r²SCAN": -0.399, "PBEsol": -0.389, "RPBE": -0.477}, "equal_mean_free_paths": {"r²SCAN": -0.357, "PBEsol": -0.358, "LAK": -0.35, "HSE06": -0.375}, "equal_relaxation_times": {"r²SCAN": -0.452, "PBEsol": -0.453, "LAK": -0.444, "HSE06": -0.472}}, "transverse_magnetoresistance_at_100_T_nm_percent": {"r²SCAN": 0.027, "PBEsol": 0.027, "LAK": 0.027, "HSE06": 0.028}}, "structure_in_r²SCAN": {"conventional_cell": {"lengths_A": [3.416, 3.416, 3.416], "angles_deg": [90.0, 90.0, 90.0]}, "primitive_vectors_A": [[3.416, 0.0, 0.0], [0.0, 3.416, 0.0], [0.0, 0.0, 3.416]], "fractional_sites": [["Lu", 0.0, 0.0, 0.0], ["Pd", 0.5, 0.5, 0.5]]}, "run_times": ["r²SCAN relaxation of the crystal, with a search for lower electronic states, in our DFT code (2 atoms): 33 s on 32 vCPUs (AMD EPYC 9755).", "r²SCAN Fermi sheets at 295 K, with their orbits in a magnetic field, in our DFT code (2 atoms): 153 s on 16 vCPUs (Intel Xeon).", "r²SCAN Fermi sheets at 0 K, with their orbits in a magnetic field, in our DFT code, 2 runs (2 atoms): 8 to 16 s each on 16 vCPUs (AMD EPYC).", "PBEsol Fermi sheets at 295 K, with their orbits in a magnetic field, in our DFT code (2 atoms): 126 s on 16 vCPUs (Intel Xeon).", "LAK Fermi sheets at 295 K, with their orbits in a magnetic field, in our DFT code (2 atoms): 41 s on 16 vCPUs (AMD EPYC).", "HSE06 Fermi sheets at 295 K, with their orbits in a magnetic field, in our DFT code (2 atoms): 62 s on 16 vCPUs (Intel Xeon).", "r²SCAN with spin–orbit coupling Fermi sheets at 295 K, with their orbits in a magnetic field, in our DFT code (2 atoms): 39 s on 16 vCPUs (AMD EPYC).", "r²SCAN phonons and their Hall coefficient, in our DFT code (2 atoms): 135 s on 32 vCPUs (AMD EPYC).", "PBEsol relaxation of the crystal, with a search for lower electronic states, in our DFT code (2 atoms): 34 s on 32 vCPUs (Intel Xeon).", "PBEsol phonons and their Hall coefficient, in our DFT code (2 atoms): 100 s on 32 vCPUs (Intel Xeon).", "RPBE relaxation of the crystal, with a search for lower electronic states, in our DFT code (2 atoms): 27 s on 32 vCPUs (AMD EPYC 9755).", "RPBE phonons and their Hall coefficient, in our DFT code (2 atoms): 80 s on 32 vCPUs (AMD EPYC)."]}